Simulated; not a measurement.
{"formula": "Ca(OH)2", "space_group": "P-3m1", "property": "the electronic and static permittivities, Born charges and optical vibrations at Γ", "method": {"name": "the dielectric response, starting from the crystal as relaxed in r²SCAN", "program": "our DFT code", "run_in": "r²SCAN", "as_run": ["Our DFT code calculated the response to a field and the vibrations at Γ by perturbation theory in r²SCAN, for the relaxed crystal."], "by_quantity": ["birefringence: r²SCAN, of the electrons alone, at long wavelengths; in size", "refractive index: r²SCAN, of the electrons alone, at long wavelengths"], "in_general": "Perturbation theory gives the electronic permittivity and, except in most magnets, the Born charges. Where it can't take the ground state's functional, another stands in. Harmonic vibrations give the ions' part. Against measurements, r²SCAN's electronic permittivity was typically 5% off (HSE06's 2%), at worst 31% high or 66% low, and the top frequency 3%. Across 120 crystals, r²SCAN's static permittivity was typically 4% off below 20, and 21% above. Our DFT code gives the electrons' response and force constants. A repeat uses VASP. Our own scripts take slopes where runs give only forces or Berry phases, impose symmetry and sum rules, find the modes, and apply Gonze and Lee's formulas."}, "notes": ["Our DFT code calculated the response to a field and the vibrations at Γ by perturbation theory in r²SCAN, for the relaxed crystal."], "values": {"electronic_permittivity": 2.56, "static_permittivity": 8.6, "refractive_index": 1.6, "birefringence": 0.053, "lowest_optical_vibration_at_Γ_in_cm⁻¹": 254, "highest_vibration_at_Γ_without_the_longitudinal_shift_in_cm⁻¹": 3804, "highest_vibration_at_Γ_with_the_longitudinal_shift_in_cm⁻¹": 3816}, "structure": {"cell": {"a": 3.584, "c": 4.838}, "sites": [["Ca", "1a", 0, 0, 0], ["O", "2d", "1/3", "2/3", 0.2363], ["H", "2d", "1/3", "2/3", 0.4352]], "relaxed_in": "r²SCAN", "starting_structure": "a measured one from the Crystallography Open Database"}, "notes_on_the_results": {"notes": ["Electronic permittivity ε∞, with the ions held: 2.62 in the plane of a and b and 2.45 along c, with a mean of 2.56. Well below the gap and above the vibrations, the mean gives a refractive index of 1.600, and the birefringence is 0.053, with the lower index for a field along c.", "Born charges in e, as means over directions: Ca +2.27, O −1.49, H +0.36.", "Static permittivity, with the ions free and the cell held: 10.7 in the plane of a and b and 4.18 along c, with a mean of 8.56. Of the 6.00 that the ions add to the mean, 4.60 comes from the vibration at 283 cm⁻¹ (kinetic energy 56% O and 39% Ca), 0.82 from that at 349 cm⁻¹ (93% H) and 0.57 from that at 350 cm⁻¹ (51% O and 46% Ca). The polar vibrations' mean frequency, weighted by what each adds and taken over inverse squares, is 295 cm⁻¹.", "Optical vibrations at Γ, without the longitudinal shift, in cm⁻¹: 254 (×2), 283* (×2), 349* (×2), 350*, 370, 704 (×2), 3785, 3804*. Those marked * are infrared-active. The lowest one's kinetic energy is 99% O, and the highest one's 94% H. With the field that a long polar wave brings, the highest frequency in any direction is 3816 cm⁻¹."]}, "run_times": {"this_calculation": ["Our DFT code, r²SCAN DFPT Γ-point phonons, permittivity and Born charges with their ground state (5 atoms, 240 k-points): 21 s on 4 vCPUs (AMD EPYC)."]}}